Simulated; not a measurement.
{"material": "Al(111) on LaScO₃(010) (orthorhombic perovskite structure)", "family": "metal films on ceramics with which they would react", "design": {"metal": "Al(111)", "substrate": "LaScO3(010)"}, "interface": "Al(111) on LaScO₃(010) (orthorhombic perovskite structure)", "metal_structure": "fcc", "model": "A clean film on a clean face, at 0 K. It is strained to a common cell with at least six of its atoms to a layer, and never to a smaller one or a multiple of that, even where the two lattices match, so it usually meets the face at many different sites. The work of adhesion is the work to part them, or twice the metal's surface energy if that is less. The contact angle follows from it by the Young–Dupré equation.", "method": "r²SCAN+rVV10 with PAW at 450 eV, in the DFT code. The learned potential PET-MAD searched for the face's reconstruction and the film's placing, and DFT relaxed the lowest that it found, with the ceramic's lower half held and the film's outer layers rigid. There is no dipole correction. The ceramic's surface energy is that of the lowest reconstruction that PET-MAD found in short searches of the face's smallest cell and of larger ones, by r²SCAN+rVV10, with its own PAW datasets and a smooth cutoff centred on 540 eV. It was relaxed on the slab's top, and the underside's share was taken off, so that the value is for a slab with it on both faces. A longer search might lower it. Each material's crystal, the ceramic's surface energy, the metal's and an insulator's band edges were calculated once beforehand, and aren't among this design's timed runs. The crystals and edges are from the DFT code, and a surface energy whose method isn't given above is from the DFT code.", "check_against_measurements": {"summary": "This method failed its check. On 45 pairs that would react, changes in the work of adhesion were 1.3 J/m² from those of liquid drops, mostly read at second hand, where 0.45 was allowed and predicting none gives 0.94. Under half of the large changes had the right sign. The drops' works were divided by 0.78, for temperature. A real drop lies on the products of its reaction, while this film lies on the unreacted crystal. The angle was not scored, and the height and any barrier are unchecked.", "properties": {}}, "warnings": ["This face is polar, so half of its outermost plane was moved to the slab's other side. A real one may be compensated otherwise."], "caution": "Some of these results are doubtful; see the notes after them.", "work_of_adhesion_J_per_m2": null, "work_to_part_J_per_m2": null, "work_to_part_before_sides_relax_J_per_m2": null, "work_to_part_by_PET_MAD_J_per_m2": null, "given_back_as_sides_relax_J_per_m2": null, "contact_angle_degrees": null, "metal_surface_energy_J_per_m2": 1.03, "ceramic_surface_energy_mean_of_both_faces_J_per_m2": 1.75, "first_layer_above_highest_ceramic_atom_angstrom": null, "first_layer_to_nearest_ceramic_atom": null, "in_the_top_angstrom_of_a_cell_of_the_bare_face": "1 Sc and 2 O, for the reconstruction under the film", "area_angstrom2": 98.2, "film_principal_strains": [0.0511, -0.0322], "angle_as_laid_between_film_shortest_in_plane_bond_and_face_shortest_repeat_degrees": 0.0, "k_mesh": [5, 2, 1], "electron_barrier_with_HSE06_edges_eV": null, "ceramic_HSE06_gap_on_its_mesh_eV": 5.86, "barrier_range_over_the_middle_atoms_eV": null, "barrier_definition": "The bulk's HSE06 conduction edge, lined up on the electrostatic potential at the slab's middle atoms, less the slab's r²SCAN+rVV10 Fermi level. The range is the span of those atoms' line-ups. That span is between single sites of a thin, relaxed slab, and isn't the mean's error. In 173 test designs the innermost atoms alone moved the mean by at most about 0.25 eV.", "bulk_HSE06_and_r2SCAN_edges_seconds_on_16_CPUs": 309, "crystals": ["LaScO₃ is indexed in Pnma, with a = 5.776 Å, b = 8.071 Å, c = 5.665 Å, as DFT relaxed it. It started from the Crystallography Open Database's entry 1532823, which PET-MAD relaxed first."], "structure_relaxed_by_PET_MAD": {"cell_angstrom": [[5.665, 0.0, 0.0], [0.0, 17.327, 0.0], [0.0, 0.0, 36.339]], "elements": ["Sc", "Sc", "Sc", "O", "O", "O", "O", "O", "O", "La", "La", "La", "La", "La", "La", "O", "O", "O", "O", "O", "O", "O", "O", "O", "O", "O", "O", "Sc", "Sc", "Sc", "Sc", "Sc", "Sc", "O", "O", "O", "O", "O", "O", "La", "La", "La", "La", "La", "La", "O", "O", "O", "O", "O", "O", "O", "O", "O", "O", "O", "O", "Sc", "Sc", "Sc", "Sc", "Sc", "Sc", "O", "O", "O", "O", "O", "O", "La", "La", "La", "La", "La", "La", "O", "O", "O", "O", "O", "O", "O", "O", "O", "O", "O", "O", "Sc", "Sc", "Sc", "Sc", "Sc", "Sc", "O", "O", "O", "O", "O", "O", "La", "La", "La", "La", "La", "La", "O", "O", "O", "O", "O", "O", "O", "O", "O", "O", "O", "O", "Sc", "Sc", "Sc", "Al", "Al", "Al", "Al", "Al", "Al", "Al", "Al", "Al", "Al", "Al", "Al", "Al", "Al", "Al", "Al", "Al", "Al", "Al", "Al", "Al", "Al", "Al", "Al", "Al", "Al", "Al", "Al", "Al", "Al", "Al", "Al", "Al", "Al", "Al", "Al", "Al", "Al", "Al", "Al", "Al", "Al", "Al", "Al", "Al", "Al", "Al", "Al", "Al", "Al", "Al", "Al", "Al", "Al", "Al", "Al"], "positions_angstrom": [[2.74, 2.979, 5.5], [2.74, 8.755, 5.5], [2.74, 14.53, 5.5], [1.393, 1.767, 5.837], [1.393, 7.543, 5.837], [1.393, 13.319, 5.837], [1.782, 4.508, 5.894], [1.782, 10.283, 5.894], [1.782, 16.059, 5.894], [2.696, 0.258, 7.429], [2.696, 6.034, 7.429], [2.696, 11.81, 7.429], [0.179, 3.242, 7.424], [0.179, 9.017, 7.424], [0.179, 14.793, 7.424], [3.546, 2.675, 7.278], [3.546, 8.45, 7.278], [3.546, 14.226, 7.278], [4.959, 5.476, 7.501], [4.959, 11.252, 7.501], [4.959, 17.028, 7.501], [1.659, 4.567, 9.017], [1.659, 10.343, 9.017], [1.659, 16.119, 9.017], [1.191, 1.709, 8.992], [1.191, 7.485, 8.992], [1.191, 13.261, 8.992], [2.867, 2.889, 9.463], [2.867, 8.665, 9.463], [2.867, 14.441, 9.463], [5.61, 0.015, 9.402], [5.61, 5.791, 9.402], [5.61, 11.566, 9.402], [3.99, 1.208, 9.883], [3.99, 6.984, 9.883], [3.99, 12.759, 9.883], [4.49, 4.072, 9.923], [4.49, 9.847, 9.923], [4.49, 15.623, 9.923], [2.88, 5.53, 11.47], [2.88, 11.305, 11.47], [2.88, 17.081, 11.47], [5.61, 2.636, 11.471], [5.61, 8.411, 11.471], [5.61, 14.187, 11.471], [2.289, 3.058, 11.447], [2.289, 8.834, 11.447], [2.289, 14.61, 11.447], [0.55, 0.185, 11.461], [0.55, 5.961, 11.461], [0.55, 11.737, 11.461], [4.507, 4.068, 13.063], [4.507, 9.844, 13.063], [4.507, 15.619, 13.063], [3.99, 1.18, 13.063], [3.99, 6.956, 13.063], [3.99, 12.732, 13.063], [0.0, 0.0, 13.481], [0.0, 5.776, 13.481], [0.0, 11.552, 13.481], [2.832, 2.888, 13.481], [2.832, 8.664, 13.481], [2.832, 14.439, 13.481], [1.178, 1.672, 13.949], [1.17, 7.456, 13.937], [1.182, 13.236, 13.947], [1.656, 4.559, 13.922], [1.658, 10.35, 13.933], [1.652, 16.119, 13.93], [2.761, 0.217, 15.494], [2.763, 6.019, 15.451], [2.762, 11.821, 15.496], [0.067, 3.102, 15.488], [0.058, 8.938, 15.475], [0.074, 14.674, 15.503], [3.397, 2.653, 15.54], [3.399, 8.454, 15.487], [3.396, 14.266, 15.551], [5.103, 5.538, 15.509], [5.112, 11.403, 15.53], [5.11, 17.137, 15.574], [1.696, 4.618, 17.096], [1.654, 10.371, 17.081], [1.662, 16.159, 17.097], [1.136, 1.716, 17.186], [1.155, 7.448, 17.074], [1.171, 13.248, 17.128], [2.842, 2.852, 17.573], [2.811, 8.655, 17.484], [2.804, 14.438, 17.612], [0.011, 17.323, 17.558], [-0.004, 5.765, 17.451], [0.009, 11.582, 17.521], [4.029, 1.189, 18.125], [4.025, 6.968, 17.929], [4.03, 12.758, 18.072], [4.523, 4.098, 18.006], [4.506, 9.866, 17.903], [4.504, 15.667, 18.15], [2.865, 5.528, 19.399], [2.952, 11.112, 19.562], [2.992, 16.956, 19.686], [5.677, 2.685, 19.533], [5.624, 8.441, 19.42], [5.572, 14.137, 19.662], [2.239, 3.276, 19.496], [2.182, 8.827, 19.424], [2.125, 14.782, 19.532], [0.676, 0.294, 19.767], [0.535, 5.964, 19.64], [0.651, 11.751, 19.708], [5.494, 3.696, 21.687], [4.57, 9.828, 20.894], [4.682, 15.648, 21.407], [4.053, 1.029, 21.489], [3.836, 6.153, 21.522], [4.05, 12.613, 21.184], [5.719, 17.297, 21.622], [5.711, 5.604, 21.532], [5.556, 11.29, 21.542], [5.271, 3.534, 23.513], [8.158, 3.606, 24.064], [6.638, 6.012, 24.133], [5.714, 8.557, 23.903], [9.223, 6.117, 23.332], [8.551, 8.55, 24.096], [7.374, 10.933, 23.885], [6.171, 13.418, 23.922], [10.175, 10.968, 24.235], [8.954, 12.909, 22.804], [7.398, 15.901, 23.75], [6.59, 1.219, 24.098], [10.017, 15.29, 23.206], [9.246, 1.236, 23.234], [5.134, 1.974, 26.255], [8.066, 1.903, 26.281], [6.751, 4.372, 26.29], [5.505, 6.927, 26.319], [9.648, 4.472, 26.186], [8.372, 6.883, 26.259], [7.129, 9.408, 26.268], [6.017, 11.952, 26.263], [9.985, 9.364, 26.332], [8.783, 11.942, 26.279], [7.621, 14.407, 26.127], [6.443, 16.847, 26.25], [10.399, 14.431, 26.208], [9.365, 16.873, 25.522], [4.964, 0.33, 28.536], [7.796, 0.33, 28.536], [6.582, 2.806, 28.536], [5.369, 5.281, 28.536], [9.415, 2.806, 28.536], [8.201, 5.281, 28.536], [6.987, 7.756, 28.536], [5.773, 10.232, 28.536], [9.819, 7.756, 28.536], [8.606, 10.232, 28.536], [7.392, 12.707, 28.536], [6.178, 15.182, 28.536], [10.224, 12.707, 28.536], [9.01, 15.182, 28.536], [5.234, 3.631, 30.839], [8.066, 3.631, 30.839], [6.852, 6.106, 30.839], [5.638, 8.582, 30.839], [9.684, 6.106, 30.839], [8.471, 8.582, 30.839], [7.257, 11.057, 30.839], [6.043, 13.532, 30.839], [10.089, 11.057, 30.839], [8.875, 13.532, 30.839], [7.661, 16.008, 30.839], [6.448, 1.156, 30.839], [10.494, 16.008, 30.839], [9.28, 1.156, 30.839]]}, "structure_relaxed_by_DFT": {"cell_angstrom": [[5.665, 0.0, 0.0], [0.0, 17.327, 0.0], [0.0, 0.0, 36.339]], "elements": ["Sc", "Sc", "Sc", "O", "O", "O", "O", "O", "O", "La", "La", "La", "La", "La", "La", "O", "O", "O", "O", "O", "O", "O", "O", "O", "O", "O", "O", "Sc", "Sc", "Sc", "Sc", "Sc", "Sc", "O", "O", "O", "O", "O", "O", "La", "La", "La", "La", "La", "La", "O", "O", "O", "O", "O", "O", "O", "O", "O", "O", "O", "O", "Sc", "Sc", "Sc", "Sc", "Sc", "Sc", "O", "O", "O", "O", "O", "O", "La", "La", "La", "La", "La", "La", "O", "O", "O", "O", "O", "O", "O", "O", "O", "O", "O", "O", "Sc", "Sc", "Sc", "Sc", "Sc", "Sc", "O", "O", "O", "O", "O", "O", "La", "La", "La", "La", "La", "La", "O", "O", "O", "O", "O", "O", "O", "O", "O", "O", "O", "O", "Sc", "Sc", "Sc", "Al", "Al", "Al", "Al", "Al", "Al", "Al", "Al", "Al", "Al", "Al", "Al", "Al", "Al", "Al", "Al", "Al", "Al", "Al", "Al", "Al", "Al", "Al", "Al", "Al", "Al", "Al", "Al", "Al", "Al", "Al", "Al", "Al", "Al", "Al", "Al", "Al", "Al", "Al", "Al", "Al", "Al", "Al", "Al", "Al", "Al", "Al", "Al", "Al", "Al", "Al", "Al", "Al", "Al", "Al", "Al"], "positions_angstrom": [[2.74, 2.979, 5.5], [2.74, 8.755, 5.5], [2.74, 14.53, 5.5], [1.393, 1.767, 5.837], [1.393, 7.543, 5.837], [1.393, 13.319, 5.837], [1.782, 4.508, 5.894], [1.782, 10.283, 5.894], [1.782, 16.059, 5.894], [2.696, 0.258, 7.429], [2.696, 6.034, 7.429], [2.696, 11.81, 7.429], [0.179, 3.242, 7.424], [0.179, 9.017, 7.424], [0.179, 14.793, 7.424], [3.546, 2.675, 7.278], [3.546, 8.45, 7.278], [3.546, 14.226, 7.278], [4.959, 5.476, 7.501], [4.959, 11.252, 7.501], [4.959, 17.028, 7.501], [1.659, 4.567, 9.017], [1.659, 10.343, 9.017], [1.659, 16.119, 9.017], [1.191, 1.709, 8.992], [1.191, 7.485, 8.992], [1.191, 13.261, 8.992], [2.867, 2.889, 9.463], [2.867, 8.665, 9.463], [2.867, 14.441, 9.463], [5.61, 0.015, 9.402], [5.61, 5.791, 9.402], [5.61, 11.566, 9.402], [3.99, 1.208, 9.883], [3.99, 6.984, 9.883], [3.99, 12.759, 9.883], [4.49, 4.072, 9.923], [4.49, 9.847, 9.923], [4.49, 15.623, 9.923], [2.88, 5.53, 11.47], [2.88, 11.305, 11.47], [2.88, 17.081, 11.47], [5.61, 2.636, 11.471], [5.61, 8.411, 11.471], [5.61, 14.187, 11.471], [2.289, 3.058, 11.447], [2.289, 8.834, 11.447], [2.289, 14.61, 11.447], [0.55, 0.185, 11.461], [0.55, 5.961, 11.461], [0.55, 11.737, 11.461], [4.507, 4.068, 13.063], [4.507, 9.844, 13.063], [4.507, 15.619, 13.063], [3.99, 1.18, 13.063], [3.99, 6.956, 13.063], [3.99, 12.732, 13.063], [0.0, 0.0, 13.481], [0.0, 5.776, 13.481], [0.0, 11.552, 13.481], [2.832, 2.888, 13.481], [2.832, 8.664, 13.481], [2.832, 14.439, 13.481], [1.165, 1.7, 13.916], [1.158, 7.478, 13.904], [1.165, 13.262, 13.914], [1.67, 4.582, 13.89], [1.672, 10.372, 13.904], [1.67, 16.145, 13.896], [2.777, 0.234, 15.501], [2.774, 6.016, 15.463], [2.774, 11.825, 15.503], [0.069, 3.107, 15.508], [0.052, 8.939, 15.481], [0.066, 14.688, 15.509], [3.394, 2.69, 15.529], [3.393, 8.465, 15.475], [3.39, 14.284, 15.524], [5.116, 5.552, 15.511], [5.122, 11.414, 15.514], [5.125, 17.166, 15.555], [1.707, 4.61, 17.085], [1.667, 10.376, 17.071], [1.673, 16.157, 17.064], [1.162, 1.705, 17.161], [1.153, 7.449, 17.055], [1.164, 13.251, 17.116], [2.846, 2.851, 17.59], [2.808, 8.637, 17.486], [2.804, 14.434, 17.593], [0.04, 17.326, 17.56], [0.019, 5.755, 17.475], [0.012, 11.573, 17.518], [4.024, 1.159, 18.08], [4.007, 6.929, 17.911], [4.008, 12.728, 17.994], [4.547, 4.065, 18.017], [4.516, 9.835, 17.854], [4.524, 15.634, 18.076], [2.912, 5.503, 19.446], [2.932, 11.12, 19.52], [3.024, 16.946, 19.665], [5.664, 2.649, 19.615], [5.614, 8.441, 19.444], [5.585, 14.139, 19.627], [2.238, 3.264, 19.503], [2.17, 8.824, 19.404], [2.124, 14.767, 19.487], [0.701, 0.244, 19.709], [0.564, 5.965, 19.622], [0.624, 11.743, 19.656], [5.514, 3.747, 21.703], [4.532, 9.856, 20.845], [4.621, 15.667, 21.321], [4.18, 1.112, 21.356], [3.925, 6.205, 21.516], [4.002, 12.64, 21.138], [5.772, 17.25, 21.585], [5.804, 5.65, 21.538], [5.513, 11.327, 21.51], [5.32, 3.593, 23.53], [8.173, 3.636, 23.94], [6.793, 6.067, 24.093], [5.677, 8.542, 23.776], [9.377, 6.148, 23.341], [8.537, 8.575, 23.96], [7.34, 10.935, 23.823], [6.059, 13.362, 23.872], [10.126, 10.968, 24.156], [8.877, 12.955, 22.734], [7.342, 15.754, 23.64], [6.716, 1.203, 23.986], [10.001, 15.308, 23.11], [9.361, 1.374, 23.073], [5.129, 1.974, 26.115], [8.056, 1.91, 26.208], [6.72, 4.364, 26.201], [5.474, 6.916, 26.218], [9.612, 4.488, 26.108], [8.376, 6.914, 26.178], [7.101, 9.39, 26.163], [5.951, 11.944, 26.206], [9.957, 9.363, 26.246], [8.734, 11.948, 26.189], [7.556, 14.383, 26.074], [6.407, 16.846, 26.153], [10.334, 14.47, 26.13], [9.351, 16.938, 25.27], [4.945, 0.332, 28.468], [7.778, 0.332, 28.468], [6.564, 2.808, 28.468], [5.35, 5.283, 28.468], [9.396, 2.808, 28.468], [8.182, 5.283, 28.468], [6.968, 7.758, 28.468], [5.755, 10.234, 28.468], [9.801, 7.758, 28.468], [8.587, 10.234, 28.468], [7.373, 12.709, 28.468], [6.159, 15.184, 28.468], [10.205, 12.709, 28.468], [8.992, 15.184, 28.468], [5.215, 3.633, 30.772], [8.047, 3.633, 30.772], [6.834, 6.108, 30.772], [5.62, 8.583, 30.772], [9.666, 6.108, 30.772], [8.452, 8.583, 30.772], [7.238, 11.059, 30.772], [6.024, 13.534, 30.772], [10.07, 11.059, 30.772], [8.857, 13.534, 30.772], [7.643, 16.009, 30.772], [6.429, 1.158, 30.772], [10.475, 16.009, 30.772], [9.261, 1.158, 30.772]]}, "notes_on_the_results": {"warnings": ["The ceramic's top, from which the height is taken, is at its highest O, and 0.25 Å above the bare face's. Of the atoms in its outer 1 Å, 4 of 6 O have risen by 0.24 to 0.64 Å, 1 of 3 Sc has risen by 0.13 Å and 1 of 6 O has sunk by 0.22 Å. The rest have kept their heights within 0.1 Å.", "The film wasn't laid on the reconstruction whose surface energy is given, but on a costlier one. On the lower one its height, its structure and any barrier could differ a good deal.", "By PET-MAD's energies of known phases, these two would react, by 0.09 eV an atom. This is their contact before any new phase has grown."], "why_null": "Values of work_of_adhesion_J_per_m2, work_to_part_J_per_m2, work_to_part_before_sides_relax_J_per_m2, work_to_part_by_PET_MAD_J_per_m2, given_back_as_sides_relax_J_per_m2, contact_angle_degrees, electron_barrier_with_HSE06_edges_eV, barrier_range_over_the_middle_atoms_eV, first_layer_above_highest_ceramic_atom_angstrom and first_layer_to_nearest_ceramic_atom that aren't known to be sound are left out."}, "run_times": ["search of a film's placings with PET-MAD (176 atoms): 150 s on 16 vCPUs (Intel Xeon).", "r²SCAN+rVV10 relaxation of a slab, 5 runs (56 to 176 atoms): 38 to 1,048 s each on 16 vCPUs (AMD EPYC, Intel Xeon).", "r²SCAN+rVV10 levels of a slab (176 atoms): 190 s on 16 vCPUs (AMD EPYC)."]}